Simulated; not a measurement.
{"material": "amorphous SiO₂/largely crystalline HfO₂ with an oxide layer of 50% Ba and 50% Dy", "family": "dipole layers between amorphous silica and largely crystalline hafnia", "design": {"dopant": "Dy", "codopant": "Ba", "share": 50}, "added_cations_1e14_per_cm2": {"Ba": 3.63, "Dy": 3.63}, "method": "Learned potentials made this structure. NEP89 quenched the two films, and PET-MAD relaxed them, and then, with every mass set to 25 u, melted the middle of the stack at 5000 K, held it at 3200 K for 4.5 ps, cooled it to 1400 K in 9 ps and then to 100 K, and relaxed it. r²SCAN in our DFT code at 500 eV (PAW, Γ point, dipole correction) then relaxed it for up to 12 steps, towards 0.12 eV/Å. Atoms tagged 0 stayed where the potentials put them, and those tagged 2 moved as one body. The undoped stacks' and crystalline oxides' values were calculated beforehand in our DFT code, with the same PAW files. A threshold shift is the vacuum step of a blank, which is the same stack with a layer of HfO₂, less this stack's. The learned potential is poor for open 4f shells, so it melted Y in place of Dy, and only the DFT relaxation tells the two apart. There Dy is trivalent, with its 4f electrons held in the core, so their levels are left out of the gap.", "check_against_measurements": "This method missed its check: for six elements, differences between mean shifts were 0.32 V off, where 0.25 was allowed and predicting no change gives 0.44. That supports a large change's direction, and not its size. The other quantities are unchecked. No measured shift was compared for Ba. Measured with Dy alone, in other stacks: about −0.25 V from a 1 nm cap, of which an unknown share reached the interface (Van Elshocht et al., Journal of Vacuum Science and Technology B 27, 209, 2009).", "limits": "There is no silicon channel, gate metal or fixed charge, and the layer was put at the interface by hand. The potentials have no explicit long-range electrostatics. PET-MAD's energies favour large dipoles more than r²SCAN's do, so it probably exaggerates differences between layers. The slab's free faces can set its gap. The melt's height is fixed by an assumed volume for each oxide, which the added thickness mostly repeats.", "note": "This is one small glass. Its step scatters from glass to glass by 0.6 to 1.2 V, depending on the layer, so only the mean of many is a prediction. A state's shares are as our DFT code divides it among the atoms, and another division would give other shares.", "caution": "Some of these results are doubtful; see the notes after them.", "zero_of_the_shifts": "The blank only adds HfO₂ to HfO₂, which should shift nothing, yet its vacuum step lies 0.26 ± 0.05 V from that of the stack with no layer, for an unknown cause. So the zero of these shifts is unsure by about that much, and those from the blank were mostly more negative than the measured ones.", "threshold_shift_of_all_cells_V": {"mean": -0.98, "standard_error": 0.08, "cells": 128, "mean_from_the_stack_with_no_layer": -0.715}, "r2SCAN": {"vacuum_step_hafnia_less_silica_eV": 0.525, "slab_gap_eV": 3.575, "highest_filled_state_shares": {"O": 0.96, "Si": 0.01, "Hf": 0.0, "Dy": 0.02, "Ba": 0.0}, "lowest_empty_state_shares": {"O": 0.7, "Si": 0.23, "Hf": 0.0, "Dy": 0.02, "Ba": 0.04}, "threshold_shift_V": -2.43, "largest_force_left_eV_per_angstrom": 0.104, "dopants": {"Ba": {"effective_coordination_number": 5.96, "oxygen_bond_angstrom": 2.765, "share_of_its_oxygens_on_Si": 0.65, "share_of_its_oxygens_on_Hf": 0.35}, "Dy": {"effective_coordination_number": 4.81, "oxygen_bond_angstrom": 2.239, "share_of_its_oxygens_on_Si": 0.59, "share_of_its_oxygens_on_Hf": 0.41}}, "Si_O_Si_bridges": 40, "oxygens_on_one_Si": 16, "O_O_bonds": 0}, "structure_from_the_learned_potentials": {"cell_angstrom": [10.5, 10.5, 30.0], "elements": "O O O O O Si O Si O O O O Si O Si O Si O Si O O O O Si O Si Si Si O Si O O O Si O Si Si O Si Si O O Si O O Si O Si O O O O O O O Si Si O O O O Si O O O O O O Si O O Si O Hf O O O O Hf Hf O O Hf O O Hf O O Hf O Hf O O O O O Hf O Hf O O O O O O O Hf O O O Hf Hf Hf O O Hf O Hf Hf O O O Hf Hf Hf O O O O O O Hf Hf Hf O O Hf O O O O O O Hf Dy O Dy Ba O Dy Ba O O O Dy Ba O O O O O Ba", "tags": "000101110101011001100000000101101110000000101101110011000101111110111101122221211211221121212222121122221221211221121212221111222112111211111212111111111111111111", "positions_angstrom": [[1.98, 3.914, 8.201], [7.871, 2.614, 8.318], [5.545, 5.747, 6.823], [5.581, 8.118, 11.089], [4.013, 0.08, 6.242], [4.369, 9.12, 11.535], [9.696, 6.223, 12.351], [0.205, 5.134, 11.763], [9.98, 6.447, 5.441], [9.697, 3.838, 11.61], [4.756, 4.007, 8.59], [10.206, 1.321, 11.448], [0.583, 4.335, 8.93], [0.023, 9.476, 12.39], [6.143, 7.048, 10.021], [0.914, 9.46, 9.18], [7.845, 2.907, 6.704], [4.166, 9.027, 13.105], [2.318, 10.18, 9.767], [8.814, 4.104, 6.182], [8.344, 1.584, 5.868], [6.611, 7.559, 8.5], [1.002, 4.284, 5.787], [5.262, 9.753, 6.859], [1.362, 9.98, 6.666], [8.335, 0.04, 6.39], [10.143, 5.045, 6.281], [0.798, 0.367, 12.219], [5.351, 8.254, 6.235], [8.865, 1.07, 19.544], [5.038, 0.037, 11.05], [2.798, 0.661, 8.494], [2.968, 3.088, 13.48], [7.184, 2.476, 14.752], [6.192, 1.168, 14.704], [9.176, 7.733, 6.079], [5.084, 4.227, 7.021], [10.095, 8.07, 7.376], [2.203, 3.553, 6.613], [0.196, 9.522, 7.731], [6.27, 3.27, 6.453], [4.989, 9.603, 8.446], [6.916, 2.551, 9.62], [9.394, 0.018, 7.646], [1.989, 0.527, 11.093], [4.787, 4.463, 10.11], [2.123, 1.965, 6.308], [3.093, 4.448, 12.635], [1.264, 1.014, 13.622], [6.266, 3.803, 10.491], [6.756, 10.362, 6.73], [8.835, 9.25, 5.462], [1.531, 4.994, 12.626], [7.425, 6.38, 10.699], [10.26, 2.956, 9.103], [2.582, 0.539, 6.895], [6.294, 7.138, 6.952], [5.826, 1.468, 9.218], [7.734, 7.048, 6.271], [6.179, 8.68, 15.4], [8.075, 2.111, 10.655], [2.144, 2.126, 14.517], [1.101, 2.87, 15.491], [4.009, 5.591, 13.217], [3.153, 8.931, 10.408], [10.331, 5.324, 7.884], [4.874, 6.05, 9.967], [0.726, 5.3, 10.217], [9.633, 2.539, 10.616], [5.128, 9.777, 19.968], [3.7, 4.014, 6.204], [5.9, 10.382, 9.637], [6.912, 3.614, 15.866], [1.87, 7.378, 23.032], [5.368, 0.695, 24.559], [0.12, 1.008, 22.733], [5.367, 3.502, 24.497], [1.43, 10.404, 17.454], [8.871, 2.128, 23.026], [5.601, 1.074, 19.132], [3.006, 8.427, 15.717], [1.868, 0.695, 24.554], [3.762, 3.461, 20.447], [5.937, 0.031, 17.38], [5.372, 8.755, 24.505], [5.371, 7.379, 23.036], [2.182, 4.569, 19.73], [2.181, 9.908, 20.188], [3.621, 10.043, 24.131], [8.888, 7.926, 20.88], [0.122, 10.045, 24.129], [5.302, 4.63, 20.063], [3.62, 1.009, 22.739], [8.871, 5.942, 24.556], [5.366, 5.941, 24.559], [7.124, 8.787, 22.554], [1.791, 1.05, 19.098], [0.12, 6.261, 22.737], [7.498, 9.261, 16.75], [5.443, 7.492, 20.915], [1.869, 5.941, 24.552], [3.62, 6.262, 22.736], [1.866, 3.502, 24.492], [7.12, 6.263, 22.744], [9.144, 9.706, 15.764], [3.614, 3.531, 22.542], [0.118, 4.791, 24.121], [0.635, 6.681, 16.865], [0.12, 8.782, 22.551], [0.587, 2.6, 18.54], [0.394, 3.741, 20.183], [3.616, 4.792, 24.123], [5.369, 2.127, 23.03], [7.11, 3.105, 13.241], [3.657, 1.962, 18.852], [7.121, 10.045, 24.135], [5.235, 2.073, 20.942], [1.869, 2.127, 23.023], [6.998, 8.746, 20.4], [1.873, 8.753, 24.5], [8.869, 3.503, 24.495], [0.115, 3.533, 22.538], [1.821, 8.357, 17.314], [6.774, 5.531, 16.212], [0.306, 8.872, 20.508], [8.926, 2.511, 20.428], [7.118, 3.536, 22.544], [7.12, 1.012, 22.745], [8.872, 8.754, 24.508], [7.681, 8.246, 18.541], [6.835, 6.07, 14.212], [7.118, 4.792, 24.128], [7.191, 4.146, 19.76], [3.634, 8.404, 20.357], [7.517, 0.244, 20.056], [8.875, 0.696, 24.556], [9.258, 6.73, 18.194], [10.255, 0.301, 20.007], [1.864, 2.261, 20.904], [6.76, 2.644, 18.706], [9.652, 5.177, 19.539], [3.629, 8.785, 22.549], [1.817, 7.54, 20.976], [8.871, 7.381, 23.037], [10.129, 1.22, 16.289], [3.606, 4.033, 11.103], [4.654, 7.205, 14.52], [10.176, 7.673, 14.563], [8.345, 7.008, 16.395], [7.544, 5.035, 12.508], [7.618, 0.341, 12.715], [8.791, 0.956, 17.945], [3.184, 7.765, 18.542], [7.464, 5.396, 18.237], [4.636, 10.37, 15.515], [9.315, 8.125, 10.388], [7.365, 9.867, 9.986], [4.877, 5.888, 16.284], [8.688, 1.873, 14.861], [3.205, 1.367, 15.414], [0.035, 8.233, 18.676], [2.481, 4.654, 17.059]]}, "structure_after_r2SCAN": {"cell_angstrom": [10.5, 10.5, 30.0], "elements": "O O O O O Si O Si O O O O Si O Si O Si O Si O O O O Si O Si Si Si O Si O O O Si O Si Si O Si Si O O Si O O Si O Si O O O O O O O Si Si O O O O Si O O O O O O Si O O Si O Hf O O O O Hf Hf O O Hf O O Hf O O Hf O Hf O O O O O Hf O Hf O O O O O O O Hf O O O Hf Hf Hf O O Hf O Hf Hf O O O Hf Hf Hf O O O O O O Hf Hf Hf O O Hf O O O O O O Hf Dy O Dy Ba O Dy Ba O O O Dy Ba O O O O O Ba", "tags": "000101110101011001100000000101101110000000101101110011000101111110111101122221211211221121212222121122221221211221121212221111222112111211111212111111111111111111", "positions_angstrom": [[1.98, 3.914, 8.201], [7.871, 2.614, 8.318], [5.545, 5.747, 6.823], [5.62, 8.08, 11.113], [4.013, 0.08, 6.242], [4.396, 9.094, 11.508], [9.734, 6.145, 12.307], [0.271, 5.065, 11.762], [9.98, 6.447, 5.441], [9.839, 3.72, 11.64], [4.756, 4.007, 8.59], [10.239, 1.179, 11.356], [0.583, 4.335, 8.93], [0.147, 9.343, 12.276], [6.173, 7.034, 10.018], [0.914, 9.46, 9.18], [7.845, 2.907, 6.704], [4.173, 8.994, 13.068], [2.35, 10.151, 9.75], [8.814, 4.104, 6.182], [8.344, 1.584, 5.868], [6.611, 7.559, 8.5], [1.002, 4.284, 5.787], [5.262, 9.753, 6.859], [1.362, 9.98, 6.666], [8.335, 0.04, 6.39], [10.143, 5.045, 6.281], [0.854, 0.272, 12.155], [5.351, 8.254, 6.235], [9.118, 0.83, 19.282], [5.054, 0.002, 11.022], [2.798, 0.661, 8.494], [2.99, 2.924, 13.262], [7.283, 2.385, 14.599], [6.288, 1.085, 14.544], [9.176, 7.733, 6.079], [5.084, 4.227, 7.021], [10.095, 8.07, 7.376], [2.203, 3.553, 6.613], [0.196, 9.522, 7.731], [6.27, 3.27, 6.453], [4.989, 9.603, 8.446], [6.946, 2.524, 9.643], [9.394, 0.018, 7.646], [2.071, 0.506, 11.08], [4.813, 4.457, 10.1], [2.123, 1.965, 6.308], [3.138, 4.351, 12.562], [1.267, 0.892, 13.586], [6.287, 3.793, 10.482], [6.756, 10.362, 6.73], [8.835, 9.25, 5.462], [1.601, 4.976, 12.626], [7.469, 6.348, 10.64], [10.26, 2.956, 9.103], [2.582, 0.539, 6.895], [6.294, 7.138, 6.952], [5.855, 1.452, 9.218], [7.734, 7.048, 6.271], [6.43, 8.633, 15.009], [8.112, 2.084, 10.658], [2.245, 2.011, 14.386], [1.24, 2.797, 15.35], [4.11, 5.429, 13.17], [3.184, 8.888, 10.365], [10.331, 5.324, 7.884], [4.9, 6.043, 9.972], [0.747, 5.294, 10.212], [9.674, 2.457, 10.612], [5.394, 9.554, 19.693], [3.7, 4.014, 6.204], [5.931, 10.368, 9.63], [6.996, 3.5, 15.728], [2.154, 7.135, 22.727], [5.651, 0.452, 24.255], [0.403, 0.765, 22.429], [5.65, 3.259, 24.193], [1.653, 10.214, 17.141], [9.154, 1.885, 22.722], [5.868, 0.846, 18.855], [3.192, 8.217, 15.511], [2.151, 0.452, 24.25], [4.021, 3.213, 20.16], [6.134, -0.215, 17.105], [5.655, 8.512, 24.201], [5.654, 7.136, 22.732], [2.444, 4.324, 19.469], [2.45, 9.656, 19.808], [3.904, 9.801, 23.826], [9.167, 7.653, 20.544], [0.405, 9.803, 23.825], [5.552, 4.395, 19.8], [3.903, 0.766, 22.435], [9.154, 5.7, 24.252], [5.649, 5.698, 24.255], [7.407, 8.544, 22.25], [2.051, 0.839, 18.781], [0.403, 6.018, 22.433], [7.72, 9.065, 16.456], [5.718, 7.256, 20.611], [2.152, 5.699, 24.248], [3.903, 6.019, 22.432], [2.15, 3.259, 24.188], [7.403, 6.02, 22.44], [9.288, 9.596, 15.375], [3.897, 3.289, 22.238], [0.401, 4.548, 23.817], [0.895, 6.474, 16.67], [0.403, 8.539, 22.247], [0.81, 2.363, 18.262], [0.658, 3.505, 19.916], [3.899, 4.549, 23.819], [5.652, 1.885, 22.726], [7.207, 3.029, 13.111], [3.932, 1.728, 18.552], [7.405, 9.802, 23.831], [5.524, 1.844, 20.644], [2.152, 1.884, 22.719], [7.251, 8.528, 20.12], [2.156, 8.51, 24.196], [9.152, 3.261, 24.191], [0.398, 3.29, 22.234], [2.061, 8.155, 17.135], [6.979, 5.411, 16.099], [0.584, 8.665, 20.227], [9.177, 2.274, 20.159], [7.401, 3.293, 22.24], [7.403, 0.77, 22.441], [9.155, 8.511, 24.204], [7.9, 8.073, 18.267], [6.937, 5.965, 14.097], [7.401, 4.55, 23.824], [7.428, 3.873, 19.556], [3.918, 8.165, 20.066], [7.773, 0.025, 19.81], [9.158, 0.453, 24.252], [9.486, 6.547, 18.012], [10.521, 0.092, 19.738], [2.144, 2.007, 20.601], [7.034, 2.423, 18.43], [9.982, 4.965, 19.268], [3.912, 8.543, 22.245], [2.085, 7.32, 20.67], [9.154, 7.138, 22.732], [10.321, 1.073, 16.047], [3.577, 4.01, 11.003], [4.865, 7.081, 14.375], [10.53, 7.55, 14.418], [8.58, 6.872, 16.175], [7.627, 4.954, 12.422], [7.816, 0.022, 12.849], [9.01, 0.68, 17.684], [3.464, 7.482, 18.267], [7.729, 5.212, 18.072], [4.772, 10.224, 15.294], [9.361, 8.041, 10.341], [7.391, 9.82, 9.941], [5.116, 5.868, 16.183], [8.79, 1.783, 14.714], [3.352, 1.264, 15.227], [0.253, 8.095, 18.383], [2.752, 4.528, 16.868]]}, "notes_on_the_results": {"known_limit": "Where our DFT code holds a lanthanide's 4f shell in the core, it uses pslibrary's PAW files with an added f projector. That projector was set by agreement with VASP, so a repeat in VASP isn't wholly independent. "}, "run_times": ["melt and quench of 2 cells with the learned potential PET-MAD, 64 runs (162 atoms): 2,044 to 5,319 s each on 4 vCPUs (AMD EPYC, Intel Xeon).", "r²SCAN relaxation in our DFT code, 128 runs (162 atoms): 120 to 1,355 s each on 16 vCPUs (AMD EPYC, Intel Xeon).", "HSE06 single point in our DFT code, 4 runs (162 atoms): 487 to 841 s each on 16 vCPUs (AMD EPYC)."]}